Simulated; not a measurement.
{"step": "Ta(CH3)3* → Ta(CH3)2* + CH3*", "face": "ε-TaN(10-11)", "about": "Part of a network of reactions for the thermal atomic layer deposition of TaN on itself. The slab was cut from the crystal at rev-vdW-DF2's lattice (a = 5.210, c = 2.913 Å), and is 9.2 Å thick, with its lowest 58% of atoms held and N outermost. In rev-vdW-DF2 it had the lowest surface energy of 12 endings with the film's own formula, of 4 low-index faces that aren't polar, each in its smallest cell. In rev-vdW-DF2's tests of this slab with Cl, CO and an adatom, a finer k-mesh than the energies' moved an energy of adsorption by up to 0.02 eV (0.7%), a wider cell (where the site was the same) by 0.006 eV (0.3%), and more held layers by 0.03 eV (1.1%), where the percentages are of those energies' mean size. Vibrations are taken on a rigid slab, so by the reduced mass the stretch of a bond to one of its N, other than H's, can be a quarter or more too low. The film is taken to be this form of the crystal, though it may grow in another, or be amorphous.", "method": "Plane-wave PAW DFT in our DFT code. rev-vdW-DF2 made the structures and vibrations, from starts that learned potentials proposed, and r²SCAN+rVV10, optB88-vdW and RPBE are single points on those structures. optB88-vdW is close kin to rev-vdW-DF2, so their agreement shows little, and RPBE has no dispersion, so it binds large fragments too weakly. A star marks what is adsorbed. Each fragment is alone in its cell on a clean face, where a film that grows is crowded and rough. Energies are electronic, with no zero-point energy unless they say so. The slab is Ta48N48, with its lowest 56 atoms held, in a cell of 1.12 nm² by 25 Å, with a dipole correction. Its k-mesh is 2×2 shifted for structures and 3×3 shifted for energies, which are extrapolated from a Gaussian smearing of 0.2 eV. Each energy had a search for lower electronic states. rev-vdW-DF2's also tested for a magnet, and the other methods have spin only where it found one. Wavenumbers are with the slab held still, so by the reduced mass the stretch of a bond to one of its atoms is too low, by up to about half where that atom is much the lighter. Reactants and products are each at their lowest found, and apart, from runs that aren't among those timed here. Atoms count as bonded within 1.22 times the sum of their covalent radii plus 0.1 Å, and hollows of different stacking aren't told apart.", "search": "The learned potential PET-MAD began 18 scans and 40 guesses with the bonds half made, and refined the lowest, which it also tried at 24 other places. Another learned potential climbed from 32 copies of the lowest tops. DFT tried 3 of the lowest paths, and a lower one may exist. Moves between sites and conformers are taken to be faster than the step. One calculator jumped between all these structures, which is the likely cause of any warning on its trajectory's energy.", "known_errors": ["Against 15 barriers of small molecules on Ru, Rh, Ir and NiAl, derived from measurements (three are those of functionals that match molecular beams, one of them RPBE), the mean absolute error was 0.41 eV (46% of the mean size) in rev-vdW-DF2, 0.50 (55%) in r²SCAN+rVV10, 0.35 (39%) in optB88-vdW and 0.16 (18%) in RPBE. On average rev-vdW-DF2 put the 7 from the gas 0.56 eV (77%) too low, the 5 splittings on the surface 0.29 eV (31%) too low and the 3 recombinations 0.28 eV (22%) too high. In rev-vdW-DF2, 29 differences between them of over 0.2 eV (0.87 on average) were 58% off, and 86% had the right sign. So rev-vdW-DF2 missed our pass mark (0.2 eV and 25%, with differences under 50% off and 85% right in sign). RPBE met it. Trends between faces are barely tested. No measured case had a halogen, a precursor or a large ligand, or was on Mo or a silicide.", "In all 26 whole reactions that were checked against tabulated enthalpies (of metal halides, carbonyls and RuO₄), all four methods put the way from the gaseous precursor to the film too far uphill, by a mean 1.6 to 1.9 eV a molecule (47% to 57% of the mean size). Their spread doesn't show this error, and how it's shared among the steps is unknown.", "A random 162 steps were searched again on PET-MAD alone, about three times as hard and from another seed. In rev-vdW-DF2 its top was over 0.1 eV lower (about 14% of a typical barrier) in 24, and that much higher in 11. Only 10 of the lower ones were converged saddles that lead to the products, and those were at most 0.5 eV lower.", "As a test of the program alone, VASP made r²SCAN+rVV10 single points on the same structures for 1099 steps of smaller fragments without spin. Its barriers differed from our DFT code's by a mean 0.004 eV (0.6% of their mean size), and by at most 0.03."], "outcome": "The top is a saddle that was converged on DFT's forces, with a negative curvature along its mode. DFT relaxations from its two sides gave the structures before and after it. Those could stop at 0.05 eV/Å, so either may be a shelf and no true minimum.", "top_above_the_reactants_eV": {"rev-vdW-DF2": 0.21, "r²SCAN+rVV10": 0.16, "optB88-vdW": 0.25, "RPBE": 0.24, "range": "0.09 eV, 42% of their mean size (0.09 eV without RPBE)"}, "reaction_energy_eV": {"rev-vdW-DF2": -0.39, "r²SCAN+rVV10": -0.45, "optB88-vdW": -0.39, "RPBE": -0.53, "range": "0.14 eV, 32% of their mean size (0.06 eV without RPBE)", "signs": "agree"}, "rates": {"about": "By transition-state theory, at kT/h over the highest in free energy of the top and the two sides, with no tunnelling, diffusion or count of equivalent paths. Where two fragments meet, a constant is per site, and is to be multiplied by both coverages. The adsorbate's atoms vibrate harmonically on a rigid slab, with imaginary modes and those under 50 cm⁻¹ raised to that, which understates the entropy of what is loosely bound.", "°C": [200, 300, 400], "forward": {"rev-vdW-DF2_zero_point_change_to_the_top_eV": 0.01, "rev-vdW-DF2_prefactor_over_the_top_at_300_°C_per_s": "5.0e+12", "log10_rate_constant_per_s": {"rev-vdW-DF2": [10.4, 10.8, 11.1], "r²SCAN+rVV10": [10.9, 11.2, 11.5], "optB88-vdW": [10.0, 10.5, 10.8], "RPBE": [10.1, 10.6, 10.9], "range": [0.9, 0.7, 0.7], "range_without_RPBE": [0.9, 0.7, 0.7]}}, "backward": {"rev-vdW-DF2_zero_point_change_to_the_top_eV": 0.0, "rev-vdW-DF2_prefactor_over_the_top_at_300_°C_per_s": "8.0e+11", "log10_rate_constant_per_s": {"rev-vdW-DF2": [5.5, 6.6, 7.4], "r²SCAN+rVV10": [5.4, 6.5, 7.3], "optB88-vdW": [5.1, 6.3, 7.1], "RPBE": [3.8, 5.2, 6.2], "range": [1.7, 1.4, 1.2], "range_without_RPBE": [0.4, 0.3, 0.3]}}}, "in_rev-vdW-DF2": {"apart": {"Ta(CH3)3*": "Ta to 1 N and 4 Ta; C to 1 Ta (×2); H to 1 Ta (×2)", "Ta(CH3)2*": "Ta to 2 N and 4 Ta; C to 1 Ta; H to 1 Ta", "CH3*": "C to 1 Ta"}, "along_the_path": {"before": {"eV_against_the_top_on_the_structures_mesh": -0.22, "parting_Ta1–C2_Å": 2.27, "bonded": "Ta to 2 N and 4 Ta; C to 1 Ta (×2); H to 1 Ta"}, "top": {"eV_against_the_top_on_the_structures_mesh": 0.0, "parting_Ta1–C2_Å": 3.0, "bonded": "Ta to 2 N and 4 Ta; C to 1 Ta (×2); H to 1 Ta"}, "after": {"eV_against_the_top_on_the_structures_mesh": -0.65, "parting_Ta1–C2_Å": 4.48, "bonded": "Ta to 2 N and 4 Ta; C to 2 Ta; C to 1 Ta; H to 1 Ta"}}, "at_the_top": {"bonds_to_the_slab_Å": {"Ta1–N(s)": [1.98, 2.08], "Ta1–Ta(s)": [2.83, 2.97, 3.1, 3.36], "C2–Ta(s)": [2.29], "C10–Ta(s)": [2.38], "H13–Ta(s)": [2.15]}, "own_bonds_Å": {"Ta1–C6": 2.2, "Ta1–C10": 2.28}, "bader_charge_e": 0.19, "bader_charges_e": {"Ta1": 1.75, "C2": -0.51, "C6": -0.5, "C10": -0.57}, "work_function_eV": {"clean": 4.28, "with_it": 4.12}, "d_band_centre_of_the_bonded_atoms_when_clean_eV": 0.95, "largest_move_of_a_slab_atom_Å": 0.2, "wavenumbers_cm-1": "57i 76 105 122 148 150 158 178 183 237 283 385 405 409 423 447 491 525 585 622 698 1143 1145 1245 1312 1361 1367 1377 1384 1387 2591 2855 2874 2887 2904 2951 2973 2990 3024", "structure_Å": "Ta1 0.00 0.00 1.04; C2 1.04 2.79 1.41; H3 2.09 2.55 1.63; H4 0.87 3.87 1.62; H5 0.40 2.31 2.18; C6 -0.78 0.15 3.09; H7 -0.79 -0.88 3.49; H8 -1.83 0.51 3.09; H9 -0.23 0.77 3.81; C10 2.12 -0.27 1.83; H11 1.73 -1.11 2.45; H12 2.46 0.54 2.50; H13 3.06 -0.78 1.42; Ta(s) -1.61 0.23 -1.28; Ta(s) 0.35 -2.43 -0.86; Ta(s) 0.32 2.82 -0.76; N(s) 0.49 0.77 -0.84; Ta(s) 2.55 0.08 -0.48; N(s) -1.16 -1.36 0.18"}}, "run_times": ["a search for a fragment's poses with the learned potential PET-MAD (109 atoms): 878 s on 16 vCPUs (AMD EPYC).", "a search for a step's saddles with the learned potential PET-MAD (109 atoms): 1,021 s on 16 vCPUs (AMD EPYC).", "rev-vdW-DF2 search for a saddle and its ends in our DFT code, with the learned potential PET-MAD choosing the steps, 2 runs (109 atoms): 1,199 to 4,238 s each on 16 vCPUs (AMD EPYC, Intel Xeon).", "rev-vdW-DF2 relaxation of a slab in our DFT code (96 atoms): 72 s on 16 vCPUs (AMD EPYC).", "rev-vdW-DF2 single point on a slab in our DFT code, with a search for lower electronic states, 3 runs (96 to 109 atoms): 51 to 1,028 s each on 16 vCPUs (AMD EPYC, Intel Xeon).", "r²SCAN+rVV10 single point on a slab in our DFT code, with a search for lower electronic states, 2 runs (96 to 109 atoms): 311 to 514 s each on 16 vCPUs (AMD EPYC, Intel Xeon).", "optB88-vdW single point on a slab in our DFT code, with a search for lower electronic states, 2 runs (96 to 109 atoms): 78 to 351 s each on 16 vCPUs (AMD EPYC, Intel Xeon).", "RPBE single point on a slab in our DFT code, with a search for lower electronic states, 2 runs (96 to 109 atoms): 139 to 153 s each on 16 vCPUs (AMD EPYC, Intel Xeon).", "searches for saddles and their ends with a learned potential, and not DFT (109 atoms): 36 s on one shared H100.", "rev-vdW-DF2 force constants of an adsorbate by finite differences in our DFT code, 3 runs (109 atoms): 1,113 to 2,112 s each on 16 vCPUs (Intel Xeon)."]}